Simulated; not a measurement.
{"formula": "Ca2Mg3Pd2", "space_group": "C2/m", "property": "orbital make-up of the electronic states", "method": {"name": "r²SCAN, with Löwdin's projections of the states", "program": "our DFT code", "known_error": "In our tests on 61 crystals, our DFT code and VASP agreed within 0.05 eV on a centre and 1 point on a share nine times in ten, but another choice of orbitals often changes a share by 10 to 60% of itself, and typically moves a centre by 0.1 eV, or by 0.3 for an early metal's d and 0.7 for a metal's p."}, "notes": ["Our DFT code projects the states on free atoms' orbitals, made orthogonal by Löwdin's method, and our own script averages over energy, so counts and shares are approximate.", "A shell's centre is the mean energy of the middle 80% of its filled states, over all its element's atoms, and its marks are the means around their 10% and 90% points. Its count includes its share of the bonds, so a formally empty shell has one too.", "Energies are from the Fermi level, and states are counted down to −12 eV. A shell may have gaps between its marks, so its centre is a mean and needn't be a level. Weight in a distant band can pull a mark far out, and the centre too.", "Densities of states are of both spins, and are converged to about 5%, except beside narrow peaks and in dips. Those at the Fermi level are averaged over about 0.1 eV, so beside a steep edge they take in its tail.", "The empty d shell of Ca is projected on for the shares, and not for the counts.", "The d shell of Ca is wide enough to take in part of the neighbours' states, so its weight at the Fermi level can be too high."], "caution": "Some of these results are doubtful; see the notes after them.", "values": {"filled_shells": {"Pd 4d": {"electrons_per_atom": 9.7, "centre_eV": -3.07, "lower_mark_eV": -3.7, "upper_mark_eV": -2.5}}, "states_at_the_fermi_level_per_eV_per_atom": 0.49, "mean_states_per_eV_per_atom_in_ranges_from_the_fermi_level": {"−1.5 to 0 eV": 0.4, "−0.3 to 0 eV": 0.47, "0 to 0.3 eV": 0.47, "0 to 1.5 eV": 0.53}, "shares_at_the_fermi_level_percent": {"Ca 3d": 31, "Pd 4d": 6, "the rest": 63}, "states_at_the_fermi_level_per_eV_per_atom_of_its_element": {"Ca 3d": 0.53, "Pd 4d": 0.11}}, "structure": {"cell": {"a": 10.622, "b": 4.286, "c": 7.676, "beta": 114.03}, "sites": [["Ca", "4i", 0.3558, 0, 0.2117], ["Mg", "2a", 0, 0, 0], ["Mg", "4i", 0.1394, 0, 0.4386], ["Pd", "4i", 0.3602, 0, 0.7945]], "relaxed_in": "r²SCAN", "starting_structure": "a calculated one from the Alexandria database"}, "ground_state": {"method": "r²SCAN", "program": "our DFT code", "energy_above_hull_meV_per_atom": 8, "magnetic_order": "none"}, "notes_on_the_results": {"notes": ["Within 1.5 eV of the Fermi level the density of states, per eV and atom and averaged over about 0.1 eV, is highest (0.77) at +1.25 eV. Within 1.5 eV of the Fermi level it is lowest (0.34) at the lower end of that range.", "The rest of the states lies in shells that aren't named, such as most elements' outer s, or in no orbital, as between the atoms. At the Fermi level it is so large that the named shells are a poor description. Most metals' empty p shells aren't projected on, so their neighbours' counts and shares take in part of that weight."]}, "run_times": {"this_property": ["Our DFT code, r²SCAN single point with density of states, 2 runs (7 atoms, 9×9×9 k-mesh, 17×17×17 k-mesh for the density of states): 50 to 52 s each on 16 vCPUs (AMD EPYC).", "Of these, the runs added for the analysis of the shells (methods run: r²SCAN) used 14 vCPU-minutes.", "Of these, the runs added for the analysis of the Fermi level (methods run: r²SCAN) used 13 vCPU-minutes.", "A calculation may also rest on runs that weren't added for it."]}}